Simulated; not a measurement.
{"formula": "MgMnInO4", "space_group": "P4_122", "property": "refractive index and optical absorption", "method": {"name": "r²SCAN+U by independent particles, moved to HSE06's gap, without excitons, local fields, phonons or spin–orbit coupling", "program": "dft", "known_error": "We have no test on magnets, and in our tests on 54 other crystals with direct gaps over 1.2 eV, it missed the refractive index measured below the gap by 3% on average."}, "notes": ["Spin–orbit coupling, which is left out, may change the gap and this spectrum.", "The onsets share the error of HSE06's gap. In our tests on 44 magnetic insulators of 3d metals, HSE06 missed the measured gap, mostly an edge of absorption, by 0.7 eV on average, and was usually too wide.", "The remaining notes are on the crystal's structure and ground state.", "In our tests on oxides, the gap in r²SCAN with a U missed measured ones by 0.5 eV on average, and was about as often too wide as too narrow.", "r²SCAN+U can choose the wrong magnetic order, or give one to a crystal that really has none."], "caution": "Some of these results are doubtful; see the notes after them.", "structure": {"cell": {"a": 6.05, "c": 9.06}, "sites": [["Mg", "4c", 0.243, 0.243, 0.375], ["Mn", "4a", 0, 0.2422, 0], ["In", "4b", 0.5, 0.2405, 0], ["O", "8d", 0.0185, 0.2301, 0.7551], ["O", "8d", 0.2325, 0.4773, -0.0023]], "relaxed_in": "r²SCAN+U (U = 1.7 eV on Mn)", "starting_structure": "a calculated one from the Open Quantum Materials Database"}, "values": {"refractive_index_at_long_wavelengths": 1.93, "electronic_permittivity": 3.73, "refractive_index_at_589_nm": 1.98, "refractive_index_at_589_nm_by_polarisation": {"across c": 2.04, "along c": 1.86}, "birefringence_at_long_wavelengths": 0.153, "birefringence_at_589_nm": 0.172, "abbe_number": 24, "onset_of_direct_absorption_at_1_per_μm_eV": 3.03, "onset_above_band_gap_eV": 0.14, "onset_of_direct_absorption_at_10_per_μm_eV": 4.92, "direct_absorption_at_589_nm_per_μm": 0, "efficiency_of_an_ideal_solar_cell_0.5_μm_thick_by_direct_absorption_percent": 2.9}, "ground_state": {"method": "r²SCAN+U", "program": "dft", "energy_above_hull_meV_per_atom": 62, "magnetic_order": "antiferromagnetic"}, "notes_on_the_results": {"notes": ["Every transition is moved up by 1.48 eV, which makes the least direct gap 2.88 eV, as in HSE06. That is also its band gap.", "The transition across r²SCAN+U's least direct gap is forbidden or nearly so: its Kane energy 2|p|²/m is under 0.01 eV. The first transition at that point whose mean Kane energy is 1 eV or more lies 2.62 eV higher.", "The polarisations' onsets lie close together: their spread, from where one reaches 1 per μm to where all do, is 0.02 eV.", "Up to 10 eV, the mean ε₂, smoothed by 0.1 eV, has peaks of 0.31 at 3.2 eV, 3.1 at 5.8 eV, 3.8 at 6.8 eV and 3.6 at 8.5 eV.", "Sunlight (AM1.5G) offers 2.5 mA/cm² above the band gap of 2.88 eV, of which a film 500 nm thick on a mirror, with no reflection at its front, absorbs 1.2. With only the radiative loss of a perfect absorber with that gap, a film's efficiency would be 2.9%. That is as uncertain as the absorption near the edge.", "The shift exceeds the gap that it corrects, so the strength of the absorption near the edge is uncertain. Where that absorption is strong, the index is uncertain too, even at long wavelengths. In a magnet one shift for all transitions is crude, and those within an ion's own shell, which colour many such crystals, are missing."]}, "run_times": {"this_property": ["HSE06 single point with band energies (56 atoms, 8 k-points, bands at 5 k-points, spin-polarised): 95 s on 32 vCPUs (Intel Xeon).", "r²SCAN+U single point with independent-particle optics (56 atoms, 54 k-points, 438 bands, k·p interpolation between the k-points, spin-polarised): 3.5 min on 16 vCPUs (AMD EPYC).", "r²SCAN+U single point with independent-particle optics (56 atoms, 54 k-points, 1 k-point for the optics, 109 empty bands, spin-polarised): 1.8 min on 16 vCPUs (AMD EPYC).", "Together these used 2.2 vCPU-hours."]}}